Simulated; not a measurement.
{"formula": "V4Ru4Pt5", "space_group": "I4/m", "property": "relaxed structure and formation energy", "method": {"name": "r²SCAN", "program": "dft", "known_error": "On magnetic metals in our tests, it missed measured formation enthalpies by 0.08 eV per atom and volumes by 2% on average. Its competing phases and elements may have used any of our builds. Put on one zero, their energies agreed within 0.13 meV per atom in nine of ten, but about one magnetic run in fifty ended in another state."}, "notes": ["A learned potential took the relaxation's first steps, and DFT finished it. No distortion of lower symmetry was looked for, except any that an order of spins or orbitals brings, so the crystal may be unstable against one.", "The values with spin–orbit coupling rest on a further run, with no atom moved and the spins started along c. All the others leave it out.", "The hull is built from a list of measured and predicted phases of these elements, in the same method. Most of those were relaxed by a learned potential and then loosely by DFT, which in a few left the potential's cell as it was.", "In our tests the cohesive energies of 22 transition metals missed by 0.4 eV per atom on average, and a compound carries its elements' errors in proportion.", "The states at the Fermi level are averaged over about 0.1 eV.", "A label such as Pt1 counts that element's sites, in the structure's order.", "The formation energy is relative to bcc V, hcp Ru and fcc Pt.", "Our list of phases has no other structure of this formula, so none was compared.", "r²SCAN can give a metal moments that are too large, or that the real one lacks, and can choose the wrong order."], "structure": {"cell": {"a": 9.765, "c": 3.849}, "sites": [["V", "8h", 0.1466, 0.237, 0], ["Ru", "8h", 0.0803, 0.6141, 0], ["Pt", "2a", 0, 0, 0], ["Pt", "8h", 0.3046, 0.4538, 0]], "relaxed_in": "r²SCAN", "before_relaxation": {"source": "a calculated one from the Alexandria database", "space_group": "I4/m", "cell": {"a": 9.869, "c": 3.86}, "sites": [["V", "8h", 0.1393, 0.2443, 0], ["Ru", "8h", 0.0918, 0.6196, 0], ["Pt", "2a", 0, 0, 0], ["Pt", "8h", 0.3057, 0.4523, 0]]}}, "values": {"formation_energy_eV_per_atom": -0.35, "energy_above_hull_meV_per_atom": 105, "cohesive_energy_eV_per_atom": 5.91, "band_gap_eV": 0.0, "states_at_fermi_level_per_eV_per_atom": 0.77, "unenhanced_sommerfeld_coefficient_mJ_per_K2_per_mol_of_atoms": 1.8, "density_g_per_cm3": 14.33, "volume_Å3_per_atom": 14.12, "magnetic_order": "ferromagnetic", "kind_of_order_is_decided_in_this_method": true, "net_moment_μB_per_formula_unit": 2.81, "formation_energy_with_spin_orbit_eV_per_atom": -0.347, "band_gap_with_spin_orbit_eV": 0.0, "states_at_fermi_level_with_spin_orbit_per_eV_per_atom": 0.78, "dimensions_of_bonding": 3, "is_polar": false, "nearest_neighbours_Å": {"V–Pt": 2.62, "V–Ru": 2.64}, "neighbours": {"V": "6 Pt (1 at 2.62 and 5 at 2.72 Å), 4 Ru (2 at 2.64, 1 at 2.65 and 1 at 2.79 Å) and 2 V at 2.80 Å [cuboctahedron]", "Ru": "4 V (2 at 2.64, 1 at 2.65 and 1 at 2.79 Å), 3 Pt (1 at 2.69 and 2 at 2.70 Å) and 5 Ru (4 at 2.72 and 1 at 2.73 Å) [cuboctahedron]", "Pt1": "4 V at 2.72 Å and 8 Pt at 2.75 Å [cuboctahedron]", "Pt2": "5 V (1 at 2.62 and 4 at 2.72 Å), 3 Ru (1 at 2.69 and 2 at 2.70 Å) and 4 Pt (2 at 2.75 and 2 at 2.77 Å) [cuboctahedron]"}, "lowest_mixture_of_other_formulas": [{"formula": "VPt", "space_group": "Pmma", "share_of_atoms": 0.462, "formation_energy_eV_per_atom": -0.678, "structure_is_from": "the Materials Project"}, {"formula": "Ru", "share_of_atoms": 0.308}, {"formula": "VPt2", "space_group": "Immm", "share_of_atoms": 0.231, "formation_energy_eV_per_atom": -0.615, "structure_is_from": "the Materials Project"}], "energy_above_that_mixture_meV_per_atom": 105}, "run_times": {"relaxation_and_ground_state": ["The learned potential PET-OMat, first guess at the structure, which DFT may not use (13 atoms): 9 s on 4 vCPUs (AMD EPYC).", "r²SCAN single point, 2 runs (13 atoms, spin-polarised): 61 s (48 k-points) and 68 s (180 k-points, light settings) on 4 vCPUs (Intel Xeon).", "r²SCAN single point, 3 runs (26 atoms, 90 k-points, spin-polarised, light settings): 80 s to 2.3 min each on 16 vCPUs (Intel Xeon), summing to 5.7 min.", "r²SCAN relaxation, 3 runs (13 atoms, spin-polarised): from 27 s (192 k-points, 5 steps) to 34 s (320 k-points, 7 steps) on 16 vCPUs (Intel Xeon), summing to 89 s.", "r²SCAN single point, 3 runs (13 atoms, 180 k-points, light settings): from 16 s to 35 s (spin-polarised) on 4 vCPUs (Intel Xeon), summing to 85 s.", "r²SCAN single point, 7 runs (spin-polarised): from 9 s to 1.9 min (both of those: 13 atoms, 180 k-points, light settings) on 16 vCPUs, summing to 5.1 min.", "r²SCAN single point with band energies (13 atoms, 648 k-points, bands at 195 k-points, spin-polarised): 57 s on 16 vCPUs (Intel Xeon).", "r²SCAN single point with density of states (13 atoms, 162 k-points, 1,296-point k-mesh for the density of states, spin-polarised): 35 s on 16 vCPUs (Intel Xeon).", "r²SCAN+SOC single point with density of states (13 atoms, 162 k-points, 1,296-point k-mesh for the density of states): 1.7 min on 16 vCPUs (Intel Xeon).", "Together these used 4.4 vCPU-hours."]}}